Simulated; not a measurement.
{"formula": "ZrAuAl", "space_group": "P6_3mc", "property": "electric field gradients and quadrupole couplings", "method": {"name": "r²SCAN", "program": "dft", "known_error": "These runs use's own PAW data, which differ from the ground state's."}, "notes": ["The gradients are for atoms at rest. Vzz is the tensor's principal value of largest size. A coupling is the size of eQVzz/h, for the isotope's tabulated quadrupole moment Q (Stone, IAEA, INDC(NDS)-0833, 2021).", "Spin–orbit coupling is left out, which can move the gradients at and beside Au. In our tests it moved some heavy elements' by next to nothing, and Bi's in Bi₂Se₃ by over half."], "caution": "Some of these results are doubtful; see the notes after them.", "structure": {"cell": {"a": 4.405, "c": 6.7}, "sites": [["Zr", "2a", 0, 0, 0], ["Au", "2b", "1/3", "2/3", 0.1871], ["Al", "2b", "1/3", "2/3", 0.7705]], "relaxed_in": "r²SCAN", "starting_structure": "a calculated one, made by putting other elements into a structure from the Materials Project or the Crystallography Open Database and relaxing it with the learned potential PET-OMat"}, "values": {"sites": {"Zr": {"Vzz_1e21_V_per_m2": -6.94, "asymmetry": 0.0, "isotope": "91Zr", "quadrupole_coupling_size_MHz": 29.5, "highest_NQR_line_MHz": 8.86}, "Au": {"Vzz_1e21_V_per_m2": 7.44, "asymmetry": 0.0, "Vzz_axis": "along c (towards a neighbouring Al)", "isotope": "197Au", "quadrupole_coupling_size_MHz": 98.4, "highest_NQR_line_MHz": 49.2}, "Al": {"Vzz_1e21_V_per_m2": 2.74, "asymmetry": 0.0, "isotope": "27Al", "quadrupole_coupling_size_MHz": 9.73, "highest_NQR_line_MHz": 2.92}}}, "ground_state": {"method": "r²SCAN", "program": "dft", "energy_above_hull_meV_per_atom": 0, "magnetic_order": "none"}, "notes_on_the_results": {"notes": ["By Löwdin's projections in the DFT code, Au's d orbitals hold 9.47 electrons, and dxy + dx²−y² − (dxz + dyz)/2 − dz² is −0.06, with z along the axis of Vzz. These counts move charge from anions to cations, so they compare only between sites with like neighbours, and to about 0.03 electron. A positive imbalance makes Vzz more positive, but uneven p orbitals, which aren't counted, often outweigh it.", "The gradient at Au is less sure than the known error says. Those of linear gold(I) were 11 to 38% too small, and those of square-planar gold(III) up to 1.9 mm/s off, most of all where the measured one is near zero.", "At Zr and Al, a coarser mesh of k-points may change the gradient by up to a quarter, or by 0.04 × 10²¹ V/m² where it is small."]}, "run_times": {"this_property": ["r²SCAN single point with electric field gradients (6 atoms, 4,332 k-points): 4.2 min on 4 vCPUs (Intel Xeon).", "r²SCAN single point with electric field gradients on a coarser k-mesh as a check (6 atoms, 2,250 k-points): 18 s on 4 vCPUs (Intel Xeon).", "r²SCAN single point (6 atoms, 968 k-points): 19 s on 4 vCPUs (AMD EPYC).", "Together these used 19 vCPU-minutes."]}}